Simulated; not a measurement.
{"reaction": "BMe2(OAc) → BMe2 + OAc", "what": "Loss of OAc from (acetato)dimethylborane as a radical, in the gas", "ligands": {"Me": "methyl", "OAc": "acetato"}, "about": "Each species is calculated as one uncharged molecule in vacuum, in its lowest form found, whatever its form in a real solid, liquid or vapour. Molecules are chosen to fill series, and some have never been made.", "series": ["Loss of OAc from MMe2(OAc) as a radical, in the gas", "Loss of X from BMe2X as a radical, in the gas"], "method": {"program": "The DFT code, in Gaussian basis sets, with all electrons and scalar relativity (X2C).", "structures": "Shapes, conformers and spins were searched with the learned potential OrbMol-v2. The lowest few of each spin were then relaxed in PBE0-D3(BJ), which also gave the harmonic vibrations. That used x2c-TZVPPall on C and H, and the energies' basis on other atoms.", "energies": "Single points on those structures, each with a search for lower electronic states, in x2c-TZVPPall (quadruple zeta from K on) with added diffuse functions, and with no counterpoise correction. Open shells are unrestricted, and so is a singlet where that lowers it. Each species has the spin that is lowest in ωB97M-V, which is the main method. ωB97M(2) is a double hybrid.", "CCSD(T)": "On restricted Hartree–Fock orbitals, in x2c-TZVPPall, plus MP2's change on going to x2c-QZVPPall with added diffuse functions. Hf to Hg instead have cc-pwCVTZ-PP and cc-pwCVQZ-PP, with core potentials. The valence is correlated, with any shells just under it, and the rest is frozen. It isn't extrapolated to a complete basis. Where CCSD(T)'s reference wasn't Hartree–Fock's lowest determinant, both runs of MP2 kept that reference, by maximum overlap. ", "thermal_terms": "An ideal gas at 1 bar, of rigid rotors with PBE0-D3(BJ)'s unscaled harmonic vibrations. The entropy of modes under about 100 cm⁻¹ is damped by Grimme's formula. Only one conformer counts, so entropies and free energies of floppy molecules are rough. All the methods share these terms, and the spin–orbit shift.", "charges_and_bond_orders": "Intrinsic charges and spin populations come from the DFT code's own form of intrinsic atomic orbitals, and bond orders are Wiberg–Mayer indices in similar orbitals.", "spin_orbit_coupling": "Only degenerate radicals' first-order lowering is counted, from their PBE0 orbitals, or for a free atom from the DFT code's built-in PBE atom."}, "check_against_measurements": "This reaction counts as unchecked, as the check had too few cases like it. On 36 measured main-group bond enthalpies (nearly all to H, halogens or alkyls, and none of them to Ga or In), ωB97M-V is off by a mean of 10 kJ/mol (3.1%), and passes the marks that were set beforehand.", "check_of_the_search": "Of 139 random reactions that were searched again, with 2.5 times the effort and other random starts, 0 of 263 species and 2 of 32 saddles came out over 4 kJ/mol lower. The largest fall in a barrier was 41 kJ/mol (13%). The reaction enthalpies moved by a mean of 0.1 kJ/mol (0.04%). That leaves out 1 whose repeat hadn't ended.", "doubts": ["Some of these results are doubtful; see the notes after them."], "products_less_reactants": {"enthalpy_at_298_K_kJ_per_mol": {"ωB97M-V": 570.1, "PBE0-D3(BJ)": 535.7, "r²SCAN-D4": 510.0, "ωB97M(2)": 564.3, "CCSD(T)": 563.3}, "agreement": "The 5 values agree on its sign. They span 60 kJ/mol, or 11% of ωB97M-V's.", "its_parts_kJ_per_mol": {"ωB97M-V electronic energy": 589.0, "spin–orbit shift": 0.0, "PBE0-D3(BJ) zero-point energy": -23.7, "heating to 298 K": 4.9}, "PBE0-D3(BJ)_entropy_at_298_K_J_per_mol_K": 209, "ωB97M-V_Gibbs_energy_at_1_bar_kJ_per_mol": {"298 K": 508, "500 K": 465, "700 K": 424}, "D3(BJ)_dispersion's_part_of_PBE0's_value_kJ_per_mol": 7.9}, "the_broken_bond_in_PBE0-D3(BJ)": {"ligand": "OAc", "binds": "by 2 of its 2 possible donor atoms", "distances_Å": {"B–O": [1.615, 1.616]}, "sum_of_those_bonds'_orders": 1.21, "ligand's_intrinsic_charge_e": -0.16, "ligand's_Bader_charge_e": -0.78, "electronic_energy_to_part_the_unrelaxed_fragments_kJ_per_mol": 563, "their_relaxation_afterwards_kJ_per_mol": {"the rest": -7, "the ligand": -2}}, "ceilings_on_the_rate": {"method": "A rough ceiling, as no path was searched: the equilibrium constant, times the rate at which the two products would rejoin if every collision of hard spheres 5 Å across did so, and at most kT/h. A barrier to rejoining, a change of spin or the need to line up makes the real rate lower, perhaps by powers of ten. It's the forward rate alone, in the high-pressure limit, so a small molecule at a reactor's pressure can be far slower, and a surface far faster. The rates aren't checked against measurements, and an error of 10 kJ/mol changes one 8-fold at 300 °C. The methods share their entropies, whose error can be tenfold too, and isn't in the spread.", "200 °C": {"log10_of_the_rate_per_s": {"ωB97M-V": -42.1, "PBE0-D3(BJ)": -38.3, "r²SCAN-D4": -35.5, "ωB97M(2)": -41.5, "CCSD(T)": -41.4}, "spread_across_methods_in_powers_of_ten": 6.6, "in_ωB97M-V": {"set_by": "the products' parting", "ΔH_kJ_per_mol": 570, "log10_of_the_prefactor_of_exp(−ΔH/RT)_per_s": 20.8}}, "300 °C": {"log10_of_the_rate_per_s": {"ωB97M-V": -31.2, "PBE0-D3(BJ)": -28.0, "r²SCAN-D4": -25.7, "ωB97M(2)": -30.7, "CCSD(T)": -30.6}, "spread_across_methods_in_powers_of_ten": 5.5, "in_ωB97M-V": {"set_by": "the products' parting", "ΔH_kJ_per_mol": 569, "log10_of_the_prefactor_of_exp(−ΔH/RT)_per_s": 20.7}}, "400 °C": {"log10_of_the_rate_per_s": {"ωB97M-V": -23.5, "PBE0-D3(BJ)": -20.8, "r²SCAN-D4": -18.9, "ωB97M(2)": -23.1, "CCSD(T)": -23.0}, "spread_across_methods_in_powers_of_ten": 4.7, "in_ωB97M-V": {"set_by": "the products' parting", "ΔH_kJ_per_mol": 569, "log10_of_the_prefactor_of_exp(−ΔH/RT)_per_s": 20.6}}}, "species": [{"species": "BMe2(OAc)", "name": "(acetato)dimethylborane", "formula": "C4H9BO2", "spin": "singlet", "starts_relaxed": {"by the learned potential": 24, "by DFT, until clearly higher": 1}, "in_PBE0-D3(BJ)": {"bonds_to_the_centre": [{"ligand": "Me", "count": 2, "distances_Å": {"B–C": 1.576}, "bond_order": 0.99, "relaxed_force_constant_N_per_m": 365, "ligand's_intrinsic_charge_e": -0.16}, {"ligand": "OAc", "count": 1, "binds": "by 2 of its 2 possible donor atoms", "distances_Å": {"B–O": [1.615, 1.616]}, "sum_of_those_bonds'_orders": 1.21, "ligand's_intrinsic_charge_e": -0.16}], "angles_degrees": {"C–B–C": [122], "C–B–O": [112], "O–B–O": [80]}, "centre's_charge_e": {"intrinsic": 0.48, "Bader": 2.1}, "dipole_moment_D": 2.81, "highest_filled_level_eV": -8.4, "orbital_gap_eV": 7.86, "zero_point_energy_kJ_per_mol": 342.0, "entropy_at_298_K_J_per_mol_K": 367, "strongest_harmonic_infrared_bands_[cm⁻¹,km/mol]": [[1000, 104], [1096, 107], [1349, 113], [1607, 215], [1618, 168]], "atoms_Å": "B 0.000 0.000 0.000; C -0.614 1.022 1.031; H -0.719 0.557 2.015; H -0.010 1.924 1.152; H -1.614 1.330 0.716; C -0.710 -1.369 -0.326; H -0.821 -1.968 0.582; H -0.168 -1.971 -1.058; H -1.716 -1.195 -0.718; O 1.593 -0.180 0.203; C 1.686 0.437 -0.901; C 2.954 0.738 -1.596; O 0.533 0.736 -1.336; H 3.761 0.844 -0.875; H 3.193 -0.096 -2.260; H 2.847 1.637 -2.199"}}, {"species": "BMe2", "name": "dimethylboron", "formula": "C2H6B", "spin": "doublet", "⟨S²⟩_in_ωB97M-V": 0.751, "starts_relaxed": {"by the learned potential": 16, "by DFT, until clearly higher": 1}, "in_PBE0-D3(BJ)": {"bonds_to_the_centre": [{"ligand": "Me", "count": 2, "distances_Å": {"B–C": 1.544}, "bond_order": 1.09, "relaxed_force_constant_N_per_m": 382, "ligand's_intrinsic_charge_e": -0.12}], "angles_degrees": {"C–B–C": [129]}, "centre's_charge_e": {"intrinsic": 0.25, "Bader": 1.37}, "centre's_intrinsic_spin_population": 0.91, "dipole_moment_D": 1.06, "highest_filled_level_eV": -4.94, "orbital_gap_eV": 4.09, "zero_point_energy_kJ_per_mol": 193.3, "entropy_at_298_K_J_per_mol_K": 291, "strongest_harmonic_infrared_bands_[cm⁻¹,km/mol]": [[1009, 20], [1174, 29], [1328, 125], [1450, 16], [3056, 39]], "atoms_Å": "B 0.000 0.000 0.000; C -0.591 -1.391 -0.316; H -1.678 -1.278 -0.183; H -0.285 -2.186 0.365; H -0.435 -1.714 -1.353; C 0.295 1.178 -0.953; H -0.325 1.179 -1.859; H 1.333 1.023 -1.287; H 0.269 2.165 -0.491"}}, {"species": "OAc", "name": "the neutral radical of the acetato ligand", "formula": "C2H3O2", "smiles": "CC([O])=O", "spin": "doublet", "⟨S²⟩_in_ωB97M-V": 0.757}], "notes_on_the_results": {"doubts": ["The DFT code warned of OAc in CCSD(T) (other roots, reference not lowest), so that method's value is less sure."]}, "run_times": ["search over shapes, conformers and spins, with the learned potential OrbMol-v2, 3 runs (7 to 16 atoms): 19 to 29 s each on 4 vCPUs (AMD EPYC).", "PBE0-D3(BJ) relaxations and vibrations, in the DFT code (16 atoms): 83 s on 8 vCPUs (AMD EPYC).", "single points in four functionals, with PBE0's charges and bond orders, in the DFT code (16 atoms): 57 s on 8 vCPUs (AMD EPYC).", "PBE0-D3(BJ) relaxations and vibrations, in the DFT code, 2 runs (7 to 9 atoms): 55 to 73 s each on 4 vCPUs (AMD EPYC).", "single points in four functionals, with PBE0's charges and bond orders, in the DFT code, 2 runs (7 to 9 atoms): 21 to 56 s each on 4 vCPUs (AMD EPYC).", "CCSD(T) in a triple-zeta basis, and MP2 in a quadruple-zeta one, in the DFT code (16 atoms): 95 s on 16 vCPUs (AMD EPYC).", "CCSD(T) in a triple-zeta basis, and MP2 in a quadruple-zeta one, in the DFT code, 3 runs (7 to 9 atoms): 32 to 77 s each on 8 vCPUs (AMD EPYC, Intel Xeon).", "PBE0-D3(BJ) single points of the two unrelaxed fragments, in the DFT code (9 atoms): 15 s on 4 vCPUs (Intel Xeon)."]}